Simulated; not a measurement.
{"formula": "CrNi3Pt", "space_group": "C2/m", "property": "magnetic ground state among collinear orders", "method": {"name": "r²SCAN", "program": "dft", "known_error": "On metals of V to Ni other than oxides and halides in our tests, it told rightly whether a magnet has a net moment or is an antiferromagnet in 82 of 96, made strong magnets' net moments 14% too large on average, and gave moments to 13 of 22 that have no magnetic order. Its competing phases and elements may have used any of our builds. Put on one zero, their energies agreed within 0.13 meV per atom in nine of ten, but about one magnetic run in fifty ended in another state."}, "notes": ["The moments are spins alone, and a site's is that within a sphere whose radius is about 0.4 of its atom's shortest bond.", "A label such as Ni1 counts that element's sites, in the structure's order.", "The values with spin–orbit coupling rest on a further run, with no atom moved and the spins started along c. All the others leave it out.", "Moments that are too large can reverse the polarisation's sign, as they do in iron.", "r²SCAN puts the magnetic metals Cr, Fe and Co too low in energy beside many of their compounds, so one that has been made can seem unstable, most of all where that element is among its competing phases.", "In our tests r²SCAN made most magnetic metals' net moments too large, a few by over half. A weak moment can be several times too large, and even a large one may not be real."], "caution": "Some of these results are doubtful; see the notes after them.", "values": {"magnetic_order": "ferrimagnetic", "kind_of_order_is_decided_in_this_method": true, "net_moment_μB_per_formula_unit": 2.13, "magnetisation_T": 0.41, "site_moments_μB": {"Cr": [2.7, -2.7], "Ni1": 0.75, "Ni2": [0.85, 0.78], "Ni3": [0.64, 0.57], "Pt": 0.15}, "spin_polarisation_at_fermi_level_percent": -46, "with_spin_orbit": {"sizes_of_spin_moments_μB": {"Cr": 2.69, "Ni": {"from": 0.56, "to": 0.84}, "Pt": 0.15}, "net_spin_moment_μB_per_formula_unit": 2.11}, "without_it_on_the_same_k_points": {"sizes_of_spin_moments_μB": {"Cr": 2.7, "Ni": {"from": 0.58, "to": 0.85}, "Pt": 0.15}, "net_spin_moment_μB_per_formula_unit": 2.15}, "list_of_orders": [{"order": "the ground state's order (spins opposed in all of the Cr–Cr pairs at 2.44 Å, all at 2.72 Å and none at 3.61 Å)", "energy_meV_per_magnetic_atom": -76}, {"order": "spins opposed in all of the Cr–Cr pairs at 2.44 Å, all at 2.72 Å and all at 3.61 Å", "energy_meV_per_magnetic_atom": -55}, {"order": "spins opposed in all of the Cr–Cr pairs at 2.44 Å, none at 2.72 Å and all at 3.61 Å", "energy_meV_per_magnetic_atom": -32}, {"order": "parallel spins", "energy_meV_per_magnetic_atom": 0}]}, "structure": {"cell": {"a": 13.248, "b": 3.611, "c": 5.164, "beta": 101.21}, "sites": [["Cr", "4i", 0.0006, 0, 0.264], ["Ni", "4i", 0.2021, 0, 0.8394], ["Ni", "4i", 0.206, 0, 0.3608], ["Ni", "4i", 0.3959, 0, 0.4486], ["Pt", "4i", 0.3945, 0, 0.9475]], "relaxed_in": "r²SCAN", "starting_structure": "a calculated one from the Alexandria database"}, "ground_state": {"method": "r²SCAN", "program": "dft", "energy_above_hull_meV_per_atom": 104}, "notes_on_the_results": {"notes": ["By their coarse meshes of k-points, the list's energies can be several meV off.", "The polarisation is averaged over about 0.1 eV, and is negative since it favours the minority spin.", "Spins are opposed in all of the Cr–Cr pairs at 2.44 Å and in none of the Ni2–Ni2 pairs at 2.46 Å.", "This is the lowest state found from 84 collinear starts. The list's distances and energies, per Cr or Ni atom, are from rougher runs with fewer k-points, on one structure close to the final one. With the two compared states relaxed and with the full k-points, this state lies 70 meV per Cr or Ni atom below parallel spins. The list leaves out further states, from −45 up.", "In its magnetic order, a distortion shifts atoms by up to 0.02 Å, which is averaged out in the structure that is given."]}}